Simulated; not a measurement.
{"formula": "MnCrF4", "space_group": "P2_1/c", "property": "band gap and magnetic moments under pressure", "method": {"name": "r²SCAN+U (U = 1.7 eV on Mn and 1 eV on Cr), from cells of slightly less and more volume with the shape and atoms relaxed, at 0 K", "program": "dft", "known_error": "In our tests of r²SCAN on nine mostly stiff crystals without moments, the gap's dE/d ln V was on average 1.0 eV from the measured one and its dE/dP 7 meV per GPa, though a soft crystal's error per GPa can be many times that, and those tests say nothing of a magnet's slopes."}, "notes": ["The remaining notes are on the crystal's structure and ground state.", "In our tests on five chlorides and bromides, the gap in r²SCAN with a U was up to 1.5 eV too narrow. We have tested no fluoride, whose gap may be several eV too narrow.", "r²SCAN+U can choose the wrong magnetic order, or give one to a crystal that really has none."], "caution": "The crystal's structure or ground state is in some doubt; see the notes after the results.", "structure": {"cell": {"a": 5.697, "b": 4.83, "c": 6.037, "beta": 109.39}, "sites": [["Mn", "2a", 0, 0, 0], ["Cr", "2d", 0.5, 0, 0.5], ["F", "4e", 0.1633, 0.186, 0.3437], ["F", "4e", 0.3364, 0.7068, 0.6189]], "relaxed_in": "r²SCAN+U (U = 1.7 eV on Mn and 1 eV on Cr)", "starting_structure": "a calculated one from the Alexandria database"}, "values": {"gap_slope_with_pressure_meV_per_GPa": -37.3, "gap_slope_with_log_volume_eV": 2.99, "least_direct_gap_slope_with_log_volume_eV": 2.81, "log_moment_slope_with_log_volume": 0.07, "hydrostatic_bulk_modulus_GPa": 80.3}, "ground_state": {"method": "r²SCAN+U", "program": "dft", "energy_above_hull_meV_per_atom": 15, "band_gap_eV": 2.17, "magnetic_order": "antiferromagnetic"}, "notes_on_the_results": {"notes": ["With 2% less and more volume (steps of 0.02 in ln V), and the shape and atoms relaxed, in the same magnetic order, the pressure changes by +1.68 and −1.53 GPa, which is a bulk modulus of 80.3 GPa. Each 1% of volume changes a by 0.23%, b by 0.39% and c by 0.47%, and the angles too.", "The r²SCAN+U gap changes by −60 meV when squeezed and by +60 meV when stretched, so dE/d ln V is 2.99 eV and dE/dP is −37.3 meV per GPa.", "The least direct gap changes by −56 meV when squeezed and by +57 meV when stretched, so its dE/d ln V is 2.81 eV and its dE/dP is −35.0 meV per GPa.", "The integral of the spin density's size, which is 1.47 μB per atom, changes by −0.14% when squeezed and by +0.13% when stretched, so d ln m/d ln V is 0.07.", "The remaining notes are on the crystal's structure and ground state.", "The lowest calculated mixture of competing phases rests on the fitted energy of Cr, with which that metal's compounds are usually off by 0.1 eV for each of its atoms, and seldom by over 0.3. Alloys and other metal-rich compounds of Cr are left out in r²SCAN+U, and one of them might lower the mixture."]}, "run_times": {"this_property": ["r²SCAN+U relaxation in a fixed cell, 9 runs (12 atoms, 240 k-points, spin-polarised): from 22 s (2 steps) to 58 s (6 steps) on 16 vCPUs (AMD EPYC), summing to 6.0 min.", "r²SCAN+U single point with band energies, 3 runs (12 atoms, 240 k-points, bands at 109 k-points, spin-polarised): 20 to 31 s each on 16 vCPUs (AMD EPYC), summing to 76 s.", "Together these used 1.9 vCPU-hours."]}}